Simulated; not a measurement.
{"formula": "CoRhF6", "space_group": "P-1", "property": "phonon spectrum", "method": {"name": "harmonic phonons by finite displacements in r²SCAN+U", "program": "The DFT code for the forces and phonopy 4.13 for the interpolation, with our own scripts for the force constants and sums", "known_error": "In our tests of r²SCAN on magnetic insulators, mostly with a U, the highest optical frequency at Γ, without any longitudinal shift, was typically 1% from the measured one and at worst 35% (17 crystals), and the entropy, which lacks the spins' part, up to 22% too low (4)."}, "notes": ["The force constants are from frozen waves at 20 distinct wavevectors, on a superlattice that is at least 10 Å across.", "The LO–TO splitting is from Born charges and ε∞ found by perturbation theory with PBEsol+U, on the crystal as relaxed in PBEsol+U, with a U of 3.32 eV on Co and 3.5 eV on Rh, so the longitudinal modes and the highest frequency are less sure than the rest.", "The optical frequencies at Γ are without the shift of the longitudinal modes.", "The sums over the modes are given whether or not the crystal survives to each temperature, and leave out anharmonicity, thermal expansion and the spins' part.", "An instability between the calculated wavevectors could be missed, as could a weak one to a uniform strain.", "The Debye temperature is that of a Debye spectrum with the same mean frequency, and can lie far from the usual one, which rests on the sound waves.", "Wavevectors q are in the reciprocal axes of the conventional cell.", "The remaining notes are on the crystal's structure and ground state.", "r²SCAN+U can choose the wrong magnetic order, or give one to a crystal that really has none.", "With a U, an order of the d orbitals can distort a crystal far more than it really does."], "caution": "Some of these results are doubtful; see the notes after them.", "structure": {"cell": {"a": 4.939, "b": 4.99, "c": 5.335, "alpha": 62.79, "beta": 62.55, "gamma": 60.72}, "sites": [["Co", "1a", 0, 0, 0], ["Rh", "1h", 0.5, 0.5, 0.5], ["F", "2i", 0.1134, 0.7377, 0.7444], ["F", "2i", 0.2597, 0.5972, 0.2551], ["F", "2i", 0.3981, 0.1069, 0.7483]], "relaxed_in": "r²SCAN+U (U = 2.3 eV on Co)", "starting_structure": "a calculated one from the Open Quantum Materials Database"}, "values": {"has_imaginary_modes": false, "highest_frequency_cm-1": 634, "optical_frequencies_at_gamma_cm-1": [148, 150, 187, 195, 211, 226, 229, 241, 254, 272, 279, 294, 345, 361, 389, 514, 530, 554, 554, 566, 574], "highest_longitudinal_frequency_at_gamma_cm-1": 634, "frequencies_at_zone_boundary_cm-1": {"q = (1/2, 0, 1/2)": [71, 84, 113, 133, 134, 181, 184, 186, 202, 234, 240, 258, 269, 283, 294, 351, 368, 394, 512, 538, 558, 570, 575, 596], "q = (0, 1/2, 1/2)": [73, 81, 113, 124, 146, 178, 179, 194, 203, 232, 234, 256, 274, 287, 290, 352, 359, 399, 529, 542, 558, 563, 578, 594], "q = (1/2, 1/2, 0)": [74, 88, 114, 124, 133, 175, 182, 195, 198, 229, 242, 252, 272, 280, 298, 343, 365, 404, 514, 543, 556, 564, 572, 588], "q = (1/2, 1/2, 1/2)": [101, 103, 115, 127, 131, 136, 172, 190, 217, 226, 238, 271, 289, 300, 324, 330, 349, 355, 535, 539, 549, 551, 559, 610], "q = (0, 0, 1/2)": [104, 108, 110, 113, 144, 145, 181, 192, 219, 228, 235, 258, 302, 319, 323, 324, 340, 341, 535, 539, 548, 556, 557, 612], "q = (1/2, 0, 0)": [105, 112, 114, 119, 126, 136, 166, 199, 212, 223, 240, 268, 300, 300, 319, 325, 350, 354, 536, 536, 550, 552, 560, 613], "q = (0, 1/2, 0)": [109, 113, 114, 119, 130, 136, 164, 190, 210, 230, 246, 271, 302, 305, 321, 325, 340, 349, 535, 539, 553, 559, 561, 601]}, "dispersion_cm-1": {"(ζ, 0, 0)": {"ζ = 0": [0, 0, 0, 148, 150, 188, 195, 218, 226, 229, 241, 254, 273, 279, 294, 345, 361, 394, 514, 530, 554, 555, 570, 618], "ζ = 1/8*": [30, 33, 37, 142, 148, 189, 198, 211, 217, 226, 248, 256, 274, 284, 296, 343, 359, 389, 516, 531, 553, 556, 568, 616], "ζ = 1/4": [61, 65, 69, 131, 142, 177, 197, 199, 215, 218, 248, 260, 283, 291, 306, 335, 354, 378, 523, 534, 552, 557, 563, 612], "ζ = 3/8*": [89, 94, 99, 122, 132, 154, 179, 199, 213, 221, 243, 265, 293, 297, 318, 326, 349, 364, 531, 536, 550, 556, 560, 612], "ζ = 1/2": [105, 112, 114, 119, 126, 136, 166, 199, 212, 223, 240, 268, 300, 300, 319, 325, 350, 354, 536, 536, 550, 552, 560, 613]}, "(0, ζ, 0)": {"ζ = 0": [0, 0, 0, 148, 150, 190, 196, 211, 226, 232, 241, 254, 273, 279, 294, 345, 364, 389, 514, 530, 554, 560, 571, 609], "ζ = 1/8*": [29, 33, 34, 145, 146, 193, 195, 209, 214, 228, 253, 255, 269, 287, 297, 343, 360, 385, 515, 531, 555, 560, 570, 608], "ζ = 1/4*": [59, 65, 68, 137, 142, 178, 190, 206, 207, 222, 250, 266, 276, 297, 307, 335, 351, 374, 521, 535, 557, 557, 568, 606], "ζ = 3/8*": [89, 94, 97, 129, 134, 156, 174, 194, 210, 227, 247, 269, 291, 304, 319, 328, 339, 360, 529, 540, 553, 560, 563, 603], "ζ = 1/2": [109, 113, 114, 119, 130, 136, 164, 190, 210, 230, 246, 271, 302, 305, 321, 325, 340, 349, 535, 539, 553, 559, 561, 601]}, "(0, 0, ζ)": {"ζ = 0": [0, 0, 0, 148, 150, 188, 205, 212, 226, 230, 241, 254, 274, 279, 294, 348, 362, 391, 514, 530, 554, 557, 572, 613], "ζ = 1/8*": [29, 32, 42, 144, 148, 188, 196, 208, 227, 235, 240, 257, 270, 287, 296, 346, 359, 386, 516, 531, 554, 557, 570, 613], "ζ = 1/4*": [58, 62, 81, 136, 141, 179, 189, 201, 226, 231, 238, 263, 274, 300, 304, 339, 350, 374, 523, 534, 554, 556, 565, 612], "ζ = 3/8*": [85, 87, 115, 124, 129, 164, 185, 194, 222, 227, 236, 260, 291, 310, 320, 329, 339, 357, 531, 537, 552, 556, 559, 612], "ζ = 1/2": [104, 108, 110, 113, 144, 145, 181, 192, 219, 228, 235, 258, 302, 319, 323, 324, 340, 341, 535, 539, 548, 556, 557, 612]}}, "density_of_states": {"bin_width_cm-1": 40, "percent_of_modes": [1, 3, 8, 11, 10, 9, 11, 8, 9, 4, 0, 0, 1, 15, 7, 3]}, "mean_frequency_cm-1": 305, "mean_frequency_by_element_cm-1": {"Co": 218, "Rh": 277, "F": 324}, "debye_temperature_of_the_mean_frequency_K": 584, "widest_gap_cm-1": 108, "branch_groups": [{"branches": 18, "range_cm-1": [0, 404], "kinetic_energy_percent": {"F": 71, "Co": 16, "Rh": 12}}, {"branches": 6, "range_cm-1": [512, 634], "kinetic_energy_percent": {"F": 86, "Rh": 14}}], "zero_point_energy_meV_per_atom": 56.6, "vibrational_free_energy_meV_per_atom": {"50 K": 56, "100 K": 55, "200 K": 44, "298 K": 25, "600 K": -71, "1000 K": -256}, "vibrational_entropy_J_per_K_mol_atoms": {"50 K": 1.5, "100 K": 5.7, "200 K": 14.8, "298 K": 22.3, "600 K": 37.8, "1000 K": 50.1}, "isochoric_heat_capacity_J_per_K_mol_atoms": {"50 K": 3.4, "100 K": 9.3, "200 K": 16.9, "298 K": 20.4, "600 K": 23.6, "1000 K": 24.4}, "isochoric_specific_heat_at_298_K_J_per_g_K": 0.59, "mean_on_site_force_constant_N_per_m": {"Co": 201, "Rh": 705, "F": 148}, "rms_displacement_along_one_axis_at_298_K_Å": null, "rms_displacement_along_one_axis_at_0_K_Å": null, "rms_displacement_by_axis_at_298_K_Å": null}, "ground_state": {"method": "r²SCAN+U", "program": "dft", "energy_above_hull_meV_per_atom": 0, "magnetic_order": "antiferromagnetic", "kind_of_order_is_decided_in_this_method": false}, "notes_on_the_results": {"notes": ["Those differ slightly, which adds to the error of any difference between the runs, and can by itself fail a check.", "No mode is imaginary at the wavevectors that were calculated. Between them the interpolation dips to 16i cm⁻¹ in a few modes, which is probably its own error. Calculated directly at q = (1/8, 1/8, 0), where it gave 16i, the lowest mode is 22 cm⁻¹.", "The zone's boundary is listed only where a wave doubles the cell. The softest mode there has 42% of its kinetic energy on Rh, 32% on F and 26% on Co.", "The displacements are unsettled and may be far off, and the sums at 50 to 200 K are less sure than the rest, since they rest on the longest waves, which the interpolation makes too soft.", "The forces are those of its calculated antiferromagnetic order at 0 K.", "Its d or f orbitals are ordered, and how its modes split depends on which of their states the search found.", "The dispersion's lines are in the reciprocal axes of the conventional cell, and run from Γ up to the wave that doubles the primitive cell. A point with * is interpolated, which is least sure for the lowest branches, and can make a real mode imaginary. At ζ = 0 the longitudinal modes have their shift for that direction. Here the interpolation may well make the lowest modes too soft.", "The remaining notes are on the crystal's structure and ground state.", "The crystal's relaxation began in space group R-3 with 8 atoms in the primitive cell, and didn't keep that symmetry.", "The crystal has moments on Rh, which has no U, and in our tests on such compounds so narrow a gap in r²SCAN+U was typically a seventh of HSE06's.", "The ground state leaves out spin–orbit coupling, which is strong on Rh, and can change or remove the moments, and with them the order and any gap."]}, "run_times": {"this_property": ["r²SCAN+U single point, 269 runs (spin-polarised): from 24 s (16 atoms, 384 k-points) to 16 min (64 atoms, 96 k-points) on 16 vCPUs, summing to 18 h.", "r²SCAN+U single point, 12 runs (128 atoms, 36 k-points, spin-polarised): 4.4 to 13 min each on 32 vCPUs (Intel Xeon), summing to 88 min.", "PBEsol+U single point, 8 runs (16 atoms, spin-polarised): from 7 s (24 k-points, light settings) to 19 s (60 k-points) on 4 vCPUs (AMD EPYC), summing to 1.7 min.", "PBEsol+U single point, 2 runs (16 atoms, spin-polarised): 18 s (192 k-points) and 20 s (200 k-points) on 16 vCPUs (AMD EPYC).", "PBEsol+U search for the lowest filling of the orbitals, 2 runs (16 atoms, 18 k-points, spin-polarised, light settings): 10 to 49 s each on 4 vCPUs (AMD EPYC).", "PBEsol+U single point, 2 runs (16 atoms, spin-polarised): 9 s (24 k-points, light settings) and 32 s (60 k-points) on 4 vCPUs (AMD EPYC).", "PBEsol+U relaxation (16 atoms, 96 k-points, spin-polarised, 8 steps): 23 s on 16 vCPUs (AMD EPYC).", "PBEsol+U single point with band energies, 3 runs (16 atoms, 200 k-points, spin-polarised): from 16 s (bands at 15 k-points) to 27 s (bands at 305 k-points) on 16 vCPUs (AMD EPYC), summing to 61 s.", "PBEsol+U DFPT permittivity and Born charges with their ground state (16 atoms, 200 k-points, further k-points of its own for the field's response, spin-polarised): 6.2 min on 16 vCPUs (Intel Xeon).", "phonopy, phonon spectrum and thermal properties from given force constants (8 atoms): 6 s on 4 vCPUs (Intel Xeon).", "phonopy, phonon density of states from given force constants (8 atoms): 2 s on 4 vCPUs (AMD EPYC).", "phonopy, phonon dispersion from given force constants (8 atoms): 1 s on 4 vCPUs (AMD EPYC).", "Together these used 335 vCPU-hours."]}}